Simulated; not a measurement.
{"formula": "SrFeP2O7", "space_group": "P2_1/c", "property": "dielectric response", "method": {"name": "r²SCAN+U (U = 2.5 eV on Fe) finite displacements for the vibrations and the Born charges, by forces and Berry phases, and HSE06 perturbation theory for the electronic permittivity, at 0 K, in its magnetic order", "program": "dft", "known_error": "In our tests of this method on magnetic insulators in which HSE06 gave a value, most of them with a U, the electronic permittivity was typically 5% from the measured one (12 crystals, whose mean errors reached 10%), and the static one typically 7% (15, many measured at room temperature, whose mean errors reached 21%)."}, "notes": ["Perturbation theory here doesn't take r²SCAN with spin, so the electronic permittivity is HSE06's, on the same structure.", "The indices and the reflectance, at normal incidence, hold well below the gap and above the vibrations, and the polarisability is by Clausius and Mossotti's relation. A single permittivity is a mean over directions, and the single index and the reflectance follow from the mean electronic permittivity. The principal indices are listed lowest first, and the birefringence is their spread.", "Tensors have x along a and y in the plane of a and b, and a Born tensor is that of the atom at its site's listed position, with a row for each direction of the field. An element's sites are numbered in the structure's order.", "The listed frequencies are harmonic, at Γ and transverse, with each degenerate set given once. Stability away from Γ wasn't calculated.", "The remaining notes are on the crystal's structure and ground state.", "In our tests on oxides, the gap in r²SCAN with a U missed measured ones by 0.5 eV on average, and was about as often too wide as too narrow.", "r²SCAN+U can choose the wrong magnetic order, or give one to a crystal that really has none."], "structure": {"cell": {"a": 5.378, "b": 8.264, "c": 13.79, "beta": 112.6}, "sites": [["Sr", "4e", 0.0644, 0.161, 0.2782], ["Fe", "4e", 0.4262, 0.1498, 0.6055], ["P", "4e", 0.2056, 0.6995, 0.0188], ["P", "4e", 0.4129, 0.5366, 0.6644], ["O", "4e", 0.0615, 0.1687, 0.4703], ["O", "4e", 0.1985, 0.6839, 0.9078], ["O", "4e", 0.2819, 0.6197, 0.7318], ["O", "4e", 0.2857, 0.0602, 0.7943], ["O", "4e", 0.2865, 0.6144, 0.5489], ["O", "4e", 0.3266, 0.1397, 0.151], ["O", "4e", 0.4322, 0.5976, 0.0977]], "relaxed_in": "r²SCAN+U (U = 2.5 eV on Fe)", "starting_structure": "a measured one from the Crystallography Open Database"}, "values": {"static_permittivity": 7.48, "electronic_permittivity": 2.72, "ionic_permittivity": 4.76, "refractive_index": 1.65, "principal_refractive_indices": [1.644, 1.646, 1.653], "birefringence": 0.009, "reflectance_below_the_gap": 0.06, "electronic_polarisability_Å3_per_formula_unit": 12.3, "static_permittivity_tensor": [[6.69, 0, -0.19], [0, 7.34, 0], [-0.19, 0, 8.41]], "electronic_permittivity_tensor": [[2.7, 0, 0], [0, 2.73, 0], [0, 0, 2.71]], "born_charges_e": [{"site": "Sr", "mean": 2.57, "tensor": [[2.74, 0, -0.04], [-0.08, 2.5, -0.01], [-0.01, -0.09, 2.48]]}, {"site": "Fe", "mean": 2.34, "tensor": [[2.16, -0.1, 0.31], [-0.28, 2.58, 0.16], [0.06, 0.26, 2.27]]}, {"site": "P1", "mean": 3.55, "tensor": [[3.6, 0, -0.29], [-0.12, 3.6, -0.2], [0.27, 0.61, 3.46]]}, {"site": "P2", "mean": 3.57, "tensor": [[3.22, 0.02, 0.07], [0.15, 3.91, -0.53], [0.02, 0.1, 3.56]]}, {"site": "O1", "mean": -1.68, "tensor": [[-2.34, 0.25, -0.02], [0.2, -1.13, -0.05], [-0.29, 0.12, -1.56]]}, {"site": "O2", "mean": -1.69, "tensor": [[-1.81, 0.1, 0.45], [0.15, -1.13, 0.04], [0.49, -0.02, -2.13]]}, {"site": "O3", "mean": -1.72, "tensor": [[-1.69, 0.31, 0.32], [0.29, -1.61, -0.18], [0.37, -0.26, -1.85]]}, {"site": "O4", "mean": -1.68, "tensor": [[-2.14, 0.1, -0.37], [0.04, -1.57, -0.08], [-0.4, 0.05, -1.34]]}, {"site": "O5", "mean": -1.78, "tensor": [[-0.93, 0.2, -0.1], [0.2, -2.35, 1.0], [-0.16, 1.05, -2.05]]}, {"site": "O6", "mean": -1.75, "tensor": [[-1.31, 0.13, 0.07], [0.13, -2.75, 0.29], [0.11, 0.42, -1.2]]}, {"site": "O7", "mean": -1.73, "tensor": [[-1.51, 0.28, -0.39], [0.35, -2.04, 0.48], [-0.45, 0.29, -1.64]]}], "infrared_active_frequencies_cm-1": [89, 94, 95, 103, 114, 120, 130, 133, 145, 152, 155, 163, 165, 171, 178, 190, 195, 200, 217, 230, 231, 246, 270, 276, 281, 300, 300, 330, 348, 356, 366, 373, 391, 425, 425, 487, 491, 506, 522, 532, 539, 548, 550, 575, 581, 623, 633, 739, 741, 929, 941, 997, 1000, 1033, 1034, 1067, 1078, 1092, 1104, 1118, 1140, 1160, 1162], "permittivity_that_each_adds": [0.01, 0.0, 0.13, 0.23, 0.28, 0.41, 0.05, 0.04, 0.16, 0.0, 0.33, 0.0, 0.39, 0.0, 0.33, 0.01, 0.26, 0.09, 0.04, 0.04, 0.33, 0.08, 0.02, 0.12, 0.05, 0.02, 0.21, 0.0, 0.0, 0.01, 0.01, 0.04, 0.0, 0.0, 0.03, 0.04, 0.09, 0.12, 0.12, 0.0, 0.01, 0.01, 0.05, 0.03, 0.0, 0.0, 0.01, 0.02, 0.01, 0.06, 0.12, 0.02, 0.01, 0.03, 0.01, 0.06, 0.03, 0.02, 0.12, 0.04, 0.02, 0.01, 0.0], "other_optical_frequencies_cm-1": [57, 79, 91, 105, 106, 108, 109, 118, 120, 128, 131, 138, 147, 152, 161, 166, 167, 178, 179, 203, 205, 208, 225, 230, 253, 265, 287, 291, 298, 304, 331, 339, 360, 372, 377, 387, 444, 446, 487, 489, 519, 523, 535, 540, 544, 568, 584, 584, 618, 634, 758, 760, 931, 950, 993, 995, 1048, 1051, 1054, 1057, 1087, 1096, 1100, 1120, 1139, 1159], "highest_polar_longitudinal_frequency_cm-1": 1205}, "ground_state": {"method": "r²SCAN+U", "program": "dft", "energy_above_hull_meV_per_atom": 0, "magnetic_order": "antiferromagnetic"}, "notes_on_the_results": {"notes": ["Of the 4.76 that the ions add to the mean permittivity, 0.41 comes from the vibration at 120 cm⁻¹ (kinetic energy 69% Sr and 15% O) and 0.39 from that at 165 cm⁻¹ (67% O, 14% Fe and 10% Sr). The lowest vibration that adds 0.1 or more is at 95 cm⁻¹ (76% Sr and 12% O), and adds 0.13. The polar vibrations' mean frequency, weighted by what each adds and taken over inverse squares, is 171 cm⁻¹.", "The lowest optical vibration's kinetic energy is 56% Sr, 22% O, 11% P and 11% Fe, and the highest one's 59% O and 41% P.", "The structure's symmetry forbids piezoelectricity.", "For comparison, the crystal was relaxed again and calculated wholly in PBEsol, with a U of 3.5 eV on Fe. Its volume there is 0.5% smaller. That gives a mean electronic permittivity of 2.99 and a static one of 8.14, with the lowest vibration at 55 cm⁻¹. That relaxation, and any run in PBEsol with phonons or Berry phases, count in this record's times, but not in its values."]}, "run_times": {"this_property": ["r²SCAN+U finite-difference Γ-point phonons with their ground state (44 atoms, 24 k-points, spin-polarised): 4.0 h on 16 vCPUs (AMD EPYC).", "r²SCAN+U single point with Berry-phase polarisation, 67 runs (44 atoms, 30 k-points, spin-polarised): 3.1 to 9.4 min each on 16 vCPUs, summing to 5.4 h.", "HSE06 single point (44 atoms, 6 k-points, spin-polarised): 10 min on 16 vCPUs (AMD EPYC).", "HSE06 DFPT permittivity and Born charges with their ground state (44 atoms, 6 k-points, spin-polarised): 35 min on 32 vCPUs (AMD EPYC).", "PBEsol+U single point, 3 runs (44 atoms, spin-polarised): from 30 s (24 k-points) to 65 s (72 k-points) on 16 vCPUs (AMD EPYC), summing to 2.2 min.", "PBEsol+U search for the lowest filling of the orbitals (44 atoms, 6 k-points, spin-polarised, light settings): 1.9 min on 4 vCPUs (AMD EPYC).", "PBEsol+U relaxation (44 atoms, 24 k-points, spin-polarised, 6 steps): 63 s on 16 vCPUs (AMD EPYC).", "PBEsol+U single point with band energies, 2 runs (44 atoms, 72 k-points, spin-polarised): 2.0 min (bands at 39 k-points) and 2.4 min (bands at 52 k-points) on 16 vCPUs (AMD EPYC).", "PBEsol+U DFPT Γ-point phonons, permittivity and Born charges with their ground state (44 atoms, 24 k-points, spin-polarised): 3.5 h on 16 vCPUs (AMD EPYC).", "Together these used 229 vCPU-hours."]}}